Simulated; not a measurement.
{"formula": "Sc6SbSe2S3", "space_group": "C2/m", "property": "Bader charges", "method": {"name": "r²SCAN, with Bader's analysis of the density", "program": "our DFT code", "known_error": "In our tests on over 100 crystals, our DFT code's and VASP's mean charges of an element differed by 0.01 e in the median, and by about 0.3 e at most, in perchlorates, where our DFT code's match a calculation with all the electrons."}, "notes": ["A Bader charge is not an oxidation state: in a salt it's usually smaller, and in an alloy it also counts how the atoms share the space.", "Our own script averages the atoms' charges, and gives any maximum of the density on a bond between two like atoms of a non-metal or metalloid to those atoms.", "Electrons between the atoms, as in an electride, count as an atom's unless the density has a maximum there.", "The values leave out spin–orbit coupling."], "values": {"mean_charges_e": {"Sc": 1.6, "Sb": -1.58, "Se": -1.44, "S": -1.71}, "mean_basin_volumes_Å3": {"Sc": 11.3, "Sb": 34.2, "Se": 29.5, "S": 25.5}}, "structure": {"cell": {"a": 16.747, "b": 3.796, "c": 7.705, "beta": 104.24}, "sites": [["Sc", "4i", 0.161, 0, 0.5963], ["Sc", "4i", 0.1752, 0, 0.0664], ["Sc", "4i", 0.4939, 0, 0.2715], ["Sb", "2a", 0, 0, 0], ["Se", "4i", 0.3317, 0, 0.6656], ["S", "2c", 0, 0, 0.5], ["S", "4i", 0.3335, 0, 0.1706]], "relaxed_in": "r²SCAN", "starting_structure": "a calculated one from the Alexandria database"}, "ground_state": {"method": "r²SCAN", "program": "our DFT code", "energy_above_hull_meV_per_atom": 62, "magnetic_order": "none"}, "run_times": {"this_property": ["Our DFT code, r²SCAN single point with Bader charges (12 atoms, 450 k-points): 22 s on 16 vCPUs (AMD EPYC)."]}}